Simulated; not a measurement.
{"formula": "TiTa2Te6", "space_group": "C2/m", "property": "band gap", "method": {"name": "HSE06, without phonons or spin–orbit coupling", "program": "dft", "known_error": "In our tests HSE06 left no gap in two magnets that are measured to have one of about 1 eV or more."}, "notes": ["The calculation keeps the crystal's symmetry, so it could miss a gap that needs orbitals or charges to order, or atoms to pair.", "Spin–orbit coupling, which is left out, can open a gap in a partly filled 4d or 5d shell.", "An atomic sphere holds only a third to three quarters of a 4d or 5d ion's spin."], "caution": "The crystal's structure or ground state is in some doubt; see the notes after the results.", "structure": {"cell": {"a": 17.566, "b": 3.709, "c": 8.203, "beta": 110.83}, "sites": [["Ti", "2a", 0, 0, 0], ["Ta", "4i", 0.3271, 0, 0.6538], ["Te", "4i", 0.1617, 0, 0.5902], ["Te", "4i", 0.1676, 0, 0.086], ["Te", "4i", 0.4989, 0, 0.7512]], "relaxed_in": "r²SCAN+rVV10", "starting_structure": "a calculated one from the Alexandria database"}, "values": {"band_gap_eV": 0.0, "sizes_of_the_largest_moments_within_atomic_spheres_μB": {"Ta": 0.42, "Ti": 0.14}}, "ground_state": {"method": "r²SCAN+rVV10", "program": "dft", "energy_above_hull_meV_per_atom": 30, "band_gap_eV": 0.0, "band_gap_with_spin_orbit_eV": 0.0, "magnetic_order": "antiferromagnetic", "kind_of_order_is_decided_in_this_method": false}, "notes_on_the_results": {"notes": ["The remaining notes are on the crystal's structure and ground state.", "The magnetic order is undecided, since the lowest states are too close to rank with confidence. DFT often gives a metal weak moments that the real one lacks, so this one's may not be real."]}, "run_times": {"this_property": ["HSE06 single point with band energies, 2 runs (18 atoms, 48 k-points, bands at 11 k-points, spin-polarised): 2.2 to 2.3 min each on 32 vCPUs (AMD EPYC).", "PBEsol+U single point, 6 runs (18 atoms, 12 k-points, spin-polarised): 14 to 22 s each on 4 vCPUs (AMD EPYC), summing to 1.7 min.", "PBEsol+U search for the lowest filling of the orbitals (18 atoms, 12 k-points, spin-polarised, light settings): 7.4 min on 4 vCPUs (AMD EPYC).", "PBEsol+U single point (18 atoms, 12 k-points, spin-polarised): 41 s on 4 vCPUs (AMD EPYC).", "Together these used 3.0 vCPU-hours."]}}